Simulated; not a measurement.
{"series": "Core levels after a step on bare Ir(111): TaL₅ dissociates at its bond to L", "what_changes": "the ligand L", "about": "These values are gathered from the members' own records, and the series may have further members that aren't given here. A pair of members is compared in the methods that have both. The methods disagree on it if two put it in opposite orders, each by more than any stated margin, and it's otherwise too close to tell if one is within that margin. Signs are counted likewise. A percentage is null where the mean size is within the margin. Agreement between methods doesn't show that they're right.", "quantities": [{"quantity": "Ta 4f7/2 binding energy from the Fermi level, in eV", "methods_and_checks": ["Plane-wave PAW DFT in VASP 6.6.1, as the difference of total energies with and without a core hole, corrected on a surface for the hole's periodic images. Each functional takes the same structure, which r²SCAN+rVV10 in our DFT code relaxed, mostly from a learned potential's proposal. Each element's binding energies are tied to one measured line, so the functionals' agreement on their size shows little, and it's their changes between members that test them. The runs have a frozen core, and on our test molecules r²SCAN's 2p shifts of Al, Si, P and S were on average 6 to 7% larger than all-electron PySCF's, by up to 0.6 eV, and some metals' were off by as large a share or more. A small shift whose initial- and final-state parts nearly cancel can be off by a larger one. A member with unlike atoms of an element gives the sort that its note names. Unless the quantity names an element, that atom can be of another element from one member to the next, as the one that binds comes first. Outside metals each face has its own zero, its vacuum level, so a change of binding energy between faces includes that of their potentials, and spectra wouldn't show it as it stands. Members can differ in their site and coverage, and their own records have the known errors."], "members": [{"member": "Cl", "note": "4f7/2 of Ta in Cl4Ta, bonded to 4 Cl, and to 3 Ir of the surface; its sort is unchecked against measurements", "r²SCAN": 24.47, "RPBE": 24.21, "PBEsol": 24.14}, {"member": "NMe₂", "note": "4f7/2 of Ta in C8H24N4Ta, bonded to 4 N, and to 2 Ir of the surface; its sort is unchecked against measurements", "r²SCAN": 24.19, "RPBE": 23.94, "PBEsol": 23.84}], "agreement": {"margin": 0.1, "all methods": {"on_each_member's_sign": {"agree": 2, "disagree": 0}, "on_each_pair's_order": {"agree": 1, "disagree": 0}}, "RPBE against r²SCAN": {"on_each_member's_sign": {"agree": 2, "disagree": 0}, "on_each_pair's_order": {"agree": 1, "disagree": 0}, "mean_difference": -0.255, "mean_absolute_difference_as_percent_of_the_mean_size": 1.0, "mean_absolute_difference_in_changes_between_members_as_percent_of_their_mean_size": 3.6}, "PBEsol against r²SCAN": {"on_each_member's_sign": {"agree": 2, "disagree": 0}, "on_each_pair's_order": {"agree": 1, "disagree": 0}, "mean_difference": -0.34, "mean_absolute_difference_as_percent_of_the_mean_size": 1.4, "mean_absolute_difference_in_changes_between_members_as_percent_of_their_mean_size": 7.1}}}, {"quantity": "shift from the substrate's own line, of a surface atom that the species has changed, in eV", "methods_and_checks": ["Plane-wave PAW DFT in VASP 6.6.1, as the difference of total energies with and without a core hole, corrected on a surface for the hole's periodic images. Each functional takes the same structure, which r²SCAN+rVV10 in our DFT code relaxed, mostly from a learned potential's proposal. Each element's binding energies are tied to one measured line, so the functionals' agreement on their size shows little, and it's their changes between members that test them. The runs have a frozen core, and on our test molecules r²SCAN's 2p shifts of Al, Si, P and S were on average 6 to 7% larger than all-electron PySCF's, by up to 0.6 eV, and some metals' were off by as large a share or more. A small shift whose initial- and final-state parts nearly cancel can be off by a larger one. A member with unlike atoms of an element gives the sort that its note names. Unless the quantity names an element, that atom can be of another element from one member to the next, as the one that binds comes first. Outside metals each face has its own zero, its vacuum level, so a change of binding energy between faces includes that of their potentials, and spectra wouldn't show it as it stands. Members can differ in their site and coverage, and their own records have the known errors."], "members": [{"member": "Cl", "note": "4f7/2 of surface Ir bonded to 9 Ir, and to Ta of the species; its sort is unchecked against measurements", "r²SCAN": -0.12, "RPBE": -0.15, "PBEsol": -0.16}, {"member": "NMe₂", "note": "4f7/2 of surface Ir bonded to 9 Ir, and to N of the species; its sort is unchecked against measurements", "r²SCAN": -0.11, "RPBE": -0.11, "PBEsol": -0.1}], "agreement": {"margin": 0.1, "all methods": {"on_each_member's_sign": {"agree": 1, "disagree": 0, "too_close_to_tell": 1}, "on_each_pair's_order": {"agree": 0, "disagree": 0, "too_close_to_tell": 1}}, "RPBE against r²SCAN": {"on_each_member's_sign": {"agree": 2, "disagree": 0}, "on_each_pair's_order": {"agree": 0, "disagree": 0, "too_close_to_tell": 1}, "mean_difference": -0.015, "mean_absolute_difference_as_percent_of_the_mean_size": 13.0, "mean_absolute_difference_in_changes_between_members_as_percent_of_their_mean_size": null}, "PBEsol against r²SCAN": {"on_each_member's_sign": {"agree": 1, "disagree": 0, "too_close_to_tell": 1}, "on_each_pair's_order": {"agree": 0, "disagree": 0, "too_close_to_tell": 1}, "mean_difference": -0.015, "mean_absolute_difference_as_percent_of_the_mean_size": 21.7, "mean_absolute_difference_in_changes_between_members_as_percent_of_their_mean_size": null}}}]}